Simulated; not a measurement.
{"formula": "C16H11NOS", "space_group": "Cc", "property": "spin–orbit splittings at the band edges", "method": {"name": "r²SCAN with spin–orbit coupling", "program": "dft", "known_error": "In our tests on 11 semiconductors with no atom heavier than tellurium, r²SCAN's split-off energies were typically 5% under the measured ones (in Carrier and Wei, arXiv:cond-mat/0403409), while its gaps are usually too narrow, and its spin splittings have had only one test against measurement (Sakano et al., arXiv:1205.3005)."}, "notes": ["The bands, and so the gap, were made self-consistent with spin–orbit coupling, with no atom moved.", "Coordinates of k are in the reciprocal axes of the conventional cell.", "The remaining notes are on the crystal's structure and ground state.", "In a crystal of molecules, the gap in r²SCAN+rVV10 was typically 35 to 45% narrower than by G₀W₀ in our tests."], "values": {"r²SCAN_gap_without_the_coupling_eV": 2.43, "r²SCAN_gap_with_the_coupling_eV": 2.43, "valence_top_at": "zone-boundary point k = (0.5, 0.5, 0)", "conduction_bottom_at": "near k = (0.38, 0.04, −0.29)", "valence_spin_splitting_meV": 0, "valence_spin_splitting_coefficient_α_eV_Å": "under 0.05", "conduction_spin_splitting_meV": 0}, "structure": {"cell": {"a": 12.74, "b": 11.252, "c": 9.339, "beta": 116.03}, "sites": [["C", "4a", 0, 0.0313, 0], ["C", "4a", 0.0285, 0.3543, 0.8936], ["C", "4a", 0.0591, 0.4392, 0.0137], ["C", "4a", 0.0835, 0.0365, 0.1674], ["C", "4a", 0.1146, 0.298, 0.864], ["C", "4a", 0.1237, 0.0645, 0.7714], ["C", "4a", 0.1273, 0.1467, 0.2295], ["C", "4a", 0.1762, 0.4655, 0.1071], ["C", "4a", 0.2089, 0.1591, 0.3892], ["C", "4a", 0.2322, 0.3246, 0.9575], ["C", "4a", 0.2432, 0.053, 0.4822], ["C", "4a", 0.2621, 0.4072, 0.0797], ["C", "4a", 0.2559, 0.2696, 0.46], ["C", "4a", 0.3242, 0.0617, 0.6436], ["C", "4a", 0.3353, 0.275, 0.6175], ["C", "4a", 0.37, 0.1703, 0.7092], ["H", "4a", -0.0084, 0.4831, 0.0354], ["H", "4a", 0.0979, 0.2245, 0.1532], ["H", "4a", 0.201, 0.4687, 0.7012], ["H", "4a", 0.2275, 0.3496, 0.3882], ["H", "4a", 0.2994, 0.2821, 0.9345], ["H", "4a", 0.3535, 0.4273, 0.153], ["H", "4a", 0.3485, 0.0189, 0.2135], ["H", "4a", 0.3707, 0.3591, 0.6742], ["H", "4a", 0.433, 0.1762, 0.8335], ["H", "4a", 0.4377, 0.1699, 0.3226], ["H", "4a", 0.4765, 0.3805, 0.4417], ["O", "4a", 0.4574, 0.4407, 0.9254], ["N", "4a", 0.1998, 0.0558, 0.9212], ["S", "4a", 0.0646, 0.2055, 0.6929]], "relaxed_in": "r²SCAN+rVV10", "starting_structure": "a measured one from the Crystallography Open Database"}, "ground_state": {"method": "r²SCAN+rVV10", "program": "dft", "energy_above_hull_meV_per_atom": 219, "magnetic_order": "none"}, "notes_on_the_results": {"notes": ["Without the coupling, neither edge is a threefold level that lies clear of the other bands, so no split-off energy is given.", "Spins at the valence edge: the band's two branches lie within 1 meV of each other. Near the zone-boundary point k = (0.5, 0.5, 0) they have no splitting that is linear in k, or one with a coefficient under 0.05 eV Å.", "Spins at the conduction edge: the band's two branches lie within 1 meV of each other. The edge is a valley away from the k-points at which time reversal makes them meet, so it has no linear coefficient.", "The remaining notes are on the crystal's structure and ground state.", "Its volume ends 7% smaller than in the measured structure from which it began. The calculation leaves out thermal and zero-point expansion."]}, "run_times": {"this_property": ["r²SCAN single point, 2 runs (60 atoms): 13 s (18 k-points) and 24 s (72 k-points) on 16 vCPUs (Intel Xeon).", "r²SCAN single point with band energies, 2 runs (60 atoms, 18 k-points): 23 s (bands at 46 k-points) and 48 s (bands at 61 k-points) on 16 vCPUs (Intel Xeon).", "r²SCAN+SOC single point with band energies (60 atoms, 18 k-points, with a search for the band edges over many further k-points): 80 s on 16 vCPUs (AMD EPYC).", "Together these used 50 vCPU-minutes."]}}